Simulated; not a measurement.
{"formula": "CaFeF4", "space_group": "I4/mcm", "property": "magnetic ground state among collinear orders", "method": {"name": "r²SCAN+U (U = 2.5 eV on Fe)", "program": "dft", "known_error": "On oxides and halides with a U in our tests, it told rightly whether a magnet has a net moment or is an antiferromagnet in 158 of 184, missed measured ordered moments by 0.3 μB on average, and gave an order to 10 of 11 that really have none. Its competing phases and elements may have used any of our builds. Put on one zero, their energies agreed within 0.13 meV per atom in nine of ten, but about one magnetic run in fifty ended in another state."}, "notes": ["The moments are spins alone, and a site's is that within a sphere whose radius is about 0.4 of its atom's shortest bond.", "In our tests on five chlorides and bromides, the gap in r²SCAN with a U was up to 1.5 eV too narrow. We have tested no fluoride, whose gap may be several eV too narrow."], "caution": "Some of these results are doubtful; see the notes after them.", "values": {"magnetic_order": "antiferromagnetic", "kind_of_order_is_decided_in_this_method": true, "net_moment_μB_per_formula_unit": 0.0, "site_moments_μB": {"Fe": [3.46, -3.46]}, "list_of_orders": [{"order": "spins opposed in all of the Fe–Fe pairs at 3.77 Å and none at 5.34 Å", "energy_meV_per_magnetic_atom": -2.1}, {"order": "the ground state's order (spins opposed in all of the Fe–Fe pairs at 3.77 Å and 1/3 at 5.34 Å)", "energy_meV_per_magnetic_atom": -2.0}, {"order": "spins opposed in half of the Fe–Fe pairs at 3.77 Å and all at 5.34 Å", "energy_meV_per_magnetic_atom": -1.1}, {"order": "spins opposed in half of the Fe–Fe pairs at 3.77 Å and 2/3 at 5.34 Å", "energy_meV_per_magnetic_atom": -1.1}, {"order": "parallel spins", "energy_meV_per_magnetic_atom": 0}]}, "structure": {"cell": {"a": 5.338, "c": 10.679}, "sites": [["Ca", "4a", 0, 0, 0.25], ["Fe", "4d", 0, 0.5, 0], ["F", "16l", 0.1996, 0.6996, 0.1265]], "relaxed_in": "r²SCAN+U (U = 2.5 eV on Fe)", "starting_structure": "a calculated one from the Alexandria database"}, "ground_state": {"method": "r²SCAN+U", "program": "dft", "energy_above_hull_meV_per_atom": 46}, "notes_on_the_results": {"notes": ["By their coarse meshes of k-points, the list's energies can be several meV off.", "Learned potentials relaxed some other structures of this formula and put them higher, and DFT didn't calculate them, so one may still be lower.", "Spins are opposed in all of the Fe–Fe pairs at 3.77 Å and in 1/3 at 5.34 Å. The spins form alternating (101) layers, 2.4 Å apart.", "This is the lowest state found from eight collinear starts. The list's distances and energies, per Fe, are from rougher runs with fewer k-points, on the structure relaxed from parallel spins. With the full k-points, and relaxed only where that promised a gain, this state lies 2.0 meV per Fe below parallel spins. Relaxing this order promised next to no gain, so its structure is the one to which the parallel start relaxed. The order that is lowest in the list has no final run to set against this one, so the pattern of the opposed spins is in doubt. The list leaves out further states, from −1.1 up.", "The electrons with a U may settle in several states, and this is the lowest that a search found in this cell."]}}